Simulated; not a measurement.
{"material": "amorphous Zr₀.₇Lu₀.₃O₁.₈₅ on GaN", "family": "amorphous insulators on GaN and silicon carbide", "design": {"channel": "GaN", "host": "Zr", "guest": "Lu", "share": 0.3, "nitrogen": 0}, "what": "one periodic stack of amorphous Zr₀.₇Lu₀.₃O₁.₈₅ and GaN(0001), with two interfaces", "formula": "Ga120Lu12Zr28H18N120O83", "method": "Quenched from the melt with the learned potential PET-MAD, and partly relaxed in r²SCAN with the channel's inner planes held. The barriers use this stack's line-up, HSE06 edges for the channel, and dielectric-dependent PBE0 edges for the vibrating glass. The channel is two mirrored halves, whose backs are capped with hydrogen and face each other across a gap.", "check_against_measurements": {"summary": "Barriers for holes were compared with 18 photoemission values from three groups, mostly of simple oxides on GaN. A change of insulator within one group's values was 0.63 eV off, against 1.03 eV for predicting no change, but among the metal oxides alone it was hardly better than predicting no change. Barriers for electrons failed the same check (1.6 eV off, no better than no change), and oxynitrides, the interface's own dipole and the other properties are unchecked.", "properties": {"barrier for holes": {"bar": "missed, with an error in a change of 0.63 eV, where 0.5 was allowed and predicting no change gives 1.03", "least_change_taken_as_resolved": "0.65 eV"}}, "failed": {"barrier for electrons": "an error in a change of 1.63 eV, against a bar of 0.50 and 1.60 for predicting no change"}}, "known_limit": "Against 12 measured cases on GaN and SiC, ten of this method's conduction edges were within about 0.8 eV, as often high as low. MgO's was about 3 eV too low, and that of an oxide of Al and Ti 1.5 eV too high. So a change in the barrier for electrons between insulators was no better than predicting none.", "caveats": ["By our own rule, a cell is partly crystallised if its cations' strongest Bragg peak is over half a perfect crystal's. Glassy ones have 0.15 to 0.4 of it, and some lie between.", "The hybrid's gaps of these glasses can miss those of real films by about 2 eV either way. Silica's is 9.9 eV against a measured 8.9 (Afanas'ev and Stesmans, 2000), and MgO's barriers on GaN are 2.3 eV for holes and 0.1 for electrons, against a measured 1.2 and 2.8 (Supardan and colleagues, 2019)."], "against_photoemission": "This very pair wasn't compared. In the check's ZrO₂ on GaN, the insulator's conduction edge over the channel's valence edge is 0.32 eV below one group's measured value, and the barrier for holes is 0.75 eV above one group's measured value. This design may miss by another amount.", "quench_ps": 13.8, "partly_crystallised": false, "strongest_bragg_peak_of_the_cations": 0.353, "barriers_ev": {"electrons": 1.485, "holes": 1.009}, "r2scan_gap_at_one_k_point_ev": 2.276, "largest_force_left_ev_angstrom": 0.109, "structure_from_learned_potential": {"lattice_angstrom": [[9.567, 5.524, 0.0], [-9.567, 5.524, 0.0], [0.0, 0.0, 47.248]], "sites_fractional": [["Ga", 0.0003, 0.5012, 0.5948], ["Ga", 0.1672, 0.8313, 0.5936], ["Ga", 0.001, 0.9994, 0.5934], ["Ga", 0.1687, 0.3327, 0.5935], ["Ga", 0.3328, 0.6683, 0.5952], ["Ga", 0.3364, 0.1649, 0.5929], ["Ga", 0.5057, 0.505, 0.5908], ["Ga", 0.6688, 0.8331, 0.592], ["Ga", 0.5029, 0.9951, 0.5941], ["Ga", 0.6687, 0.3326, 0.5942], ["Ga", 0.8327, 0.6681, 0.594], ["Ga", 0.8396, 0.1675, 0.5952], ["N", 0.1658, 0.6653, 0.5803], ["N", 0.3361, 0.9972, 0.5807], ["N", 0.1692, 0.1652, 0.5801], ["N", 0.334, 0.502, 0.5807], ["N", 0.5001, 0.8304, 0.5799], ["N", 0.5029, 0.3338, 0.5799], ["N", 0.671, 0.6697, 0.5784], ["N", 0.8361, 0.0016, 0.5801], ["N", 0.6702, 0.1647, 0.5811], ["N", 0.8326, 0.501, 0.5808], ["N", 0.0017, 0.8333, 0.5803], ["N", 0.0024, 0.3344, 0.5808], ["Ga", 0.1664, 0.6661, 0.5392], ["Ga", 0.3337, 0.9993, 0.5391], ["Ga", 0.167, 0.1664, 0.5388], ["Ga", 0.3329, 0.5007, 0.539], ["Ga", 0.4995, 0.8327, 0.5389], ["Ga", 0.5008, 0.3331, 0.5386], ["Ga", 0.6679, 0.6675, 0.5379], ["Ga", 0.8339, 0.0008, 0.5388], ["Ga", 0.6674, 0.1662, 0.5395], ["Ga", 0.8332, 0.5003, 0.5393], ["Ga", 0.0002, 0.8332, 0.539], ["Ga", 1.0, 0.3335, 0.5393], ["N", 0.0, 0.5, 0.5253], ["N", 0.1667, 0.8333, 0.5253], ["N", 0.0, 0.0, 0.5253], ["N", 0.1667, 0.3333, 0.5253], ["N", 0.3333, 0.6667, 0.5253], ["N", 0.3333, 0.1667, 0.5253], ["N", 0.5, 0.5, 0.5253], ["N", 0.6667, 0.8333, 0.5253], ["N", 0.5, 0.0, 0.5253], ["N", 0.6667, 0.3333, 0.5253], ["N", 0.8333, 0.6667, 0.5253], ["N", 0.8333, 0.1667, 0.5253], ["Ga", 0.0, 0.5, 0.4839], ["Ga", 0.1667, 0.8333, 0.4839], ["Ga", 0.0, 0.0, 0.4839], ["Ga", 0.1667, 0.3333, 0.4839], ["Ga", 0.3333, 0.6667, 0.4839], ["Ga", 0.3333, 0.1667, 0.4839], ["Ga", 0.5, 0.5, 0.4839], ["Ga", 0.6667, 0.8333, 0.4839], ["Ga", 0.5, 0.0, 0.4839], ["Ga", 0.6667, 0.3333, 0.4839], ["Ga", 0.8333, 0.6667, 0.4839], ["Ga", 0.8333, 0.1667, 0.4839], ["N", 0.1667, 0.6667, 0.4703], ["N", 0.3333, 1.0, 0.4703], ["N", 0.1667, 0.1667, 0.4703], ["N", 0.3333, 0.5, 0.4703], ["N", 0.5, 0.8333, 0.4703], ["N", 0.5, 0.3333, 0.4703], ["N", 0.6667, 0.6667, 0.4703], ["N", 0.8333, 1.0, 0.4703], ["N", 0.6667, 0.1667, 0.4703], ["N", 0.8333, 0.5, 0.4703], ["N", 0.0, 0.8333, 0.4703], ["N", 1.0, 0.3333, 0.4703], ["Ga", 0.1667, 0.6667, 0.4289], ["Ga", 0.3333, 1.0, 0.4289], ["Ga", 0.1667, 0.1667, 0.4289], ["Ga", 0.3333, 0.5, 0.4289], ["Ga", 0.5, 0.8333, 0.4289], ["Ga", 0.5, 0.3333, 0.4289], ["Ga", 0.6667, 0.6667, 0.4289], ["Ga", 0.8333, 1.0, 0.4289], ["Ga", 0.6667, 0.1667, 0.4289], ["Ga", 0.8333, 0.5, 0.4289], ["Ga", 0.0, 0.8333, 0.4289], ["Ga", 1.0, 0.3333, 0.4289], ["N", 0.0, 0.5, 0.4154], ["N", 0.1667, 0.8333, 0.4154], ["N", 0.0, 0.0, 0.4154], ["N", 0.1667, 0.3333, 0.4154], ["N", 0.3333, 0.6667, 0.4154], ["N", 0.3333, 0.1667, 0.4154], ["N", 0.5, 0.5, 0.4154], ["N", 0.6667, 0.8333, 0.4154], ["N", 0.5, 0.0, 0.4154], ["N", 0.6667, 0.3333, 0.4154], ["N", 0.8333, 0.6667, 0.4154], ["N", 0.8333, 0.1667, 0.4154], ["Ga", 0.0, 0.5, 0.374], ["Ga", 0.1667, 0.8333, 0.374], ["Ga", 0.0, 0.0, 0.374], ["Ga", 0.1667, 0.3333, 0.374], ["Ga", 0.3333, 0.6667, 0.374], ["Ga", 0.3333, 0.1667, 0.374], ["Ga", 0.5, 0.5, 0.374], ["Ga", 0.6667, 0.8333, 0.374], ["Ga", 0.5, 0.0, 0.374], ["Ga", 0.6667, 0.3333, 0.374], ["Ga", 0.8333, 0.6667, 0.374], ["Ga", 0.8333, 0.1667, 0.374], ["N", 0.1667, 0.6667, 0.3604], ["N", 0.3333, 1.0, 0.3604], ["N", 0.1667, 0.1667, 0.3604], ["N", 0.3333, 0.5, 0.3604], ["N", 0.5, 0.8333, 0.3604], ["N", 0.5, 0.3333, 0.3604], ["N", 0.6667, 0.6667, 0.3604], ["N", 0.8333, 1.0, 0.3604], ["N", 0.6667, 0.1667, 0.3604], ["N", 0.8333, 0.5, 0.3604], ["N", 0.0, 0.8333, 0.3604], ["N", 1.0, 0.3333, 0.3604], ["H", 0.3333, 1.0, 0.3388], ["H", 0.1667, 0.1667, 0.3388], ["H", 0.3333, 0.5, 0.3388], ["H", 0.5, 0.8333, 0.3388], ["H", 0.6667, 0.6667, 0.3388], ["H", 0.6667, 0.1667, 0.3388], ["H", 0.8333, 0.5, 0.3388], ["H", 0.0, 0.8333, 0.3388], ["H", 1.0, 0.3333, 0.3388], ["Ga", 0.9985, 0.5013, 0.9995], ["Ga", 0.1693, 0.8363, 0.0003], ["Ga", 0.9989, 0.0001, 0.0071], ["Ga", 0.1636, 0.3352, 0.0003], ["Ga", 0.331, 0.6683, 0.9996], ["Ga", 0.3326, 0.1677, 0.0005], ["Ga", 0.5004, 0.5017, 0.0008], ["Ga", 0.663, 0.8313, 0.9991], ["Ga", 0.4999, 0.0018, 0.9996], ["Ga", 0.662, 0.3331, 0.9994], ["Ga", 0.8359, 0.6679, 0.9998], ["Ga", 0.8292, 0.1712, 0.9995], ["N", 0.1651, 0.667, 0.0139], ["N", 0.3349, 0.0024, 0.0136], ["N", 0.1647, 0.1692, 0.014], ["N", 0.3315, 0.5013, 0.0133], ["N", 0.4985, 0.834, 0.0133], ["N", 0.4972, 0.3345, 0.0139], ["N", 0.6679, 0.6689, 0.0137], ["N", 0.8306, 0.0018, 0.0122], ["N", 0.664, 0.1672, 0.0139], ["N", 0.8309, 0.4984, 0.0131], ["N", 0.0027, 0.8356, 0.0144], ["N", 0.9972, 0.3336, 0.0136], ["Ga", 0.1666, 0.6662, 0.0549], ["Ga", 0.3341, 0.0002, 0.0549], ["Ga", 0.1683, 0.1688, 0.0558], ["Ga", 0.3335, 0.5008, 0.0548], ["Ga", 0.4994, 0.8333, 0.0546], ["Ga", 0.5003, 0.3338, 0.055], ["Ga", 0.667, 0.667, 0.0548], ["Ga", 0.8309, 0.0002, 0.0552], ["Ga", 0.666, 0.1668, 0.0549], ["Ga", 0.833, 0.4992, 0.0545], ["Ga", 0.0004, 0.8317, 0.0559], ["Ga", 0.9996, 0.3337, 0.0548], ["N", 0.0, 0.5, 0.0685], ["N", 0.1667, 0.8333, 0.0685], ["N", 0.0, 0.0, 0.0685], ["N", 0.1667, 0.3333, 0.0685], ["N", 0.3333, 0.6667, 0.0685], ["N", 0.3333, 0.1667, 0.0685], ["N", 0.5, 0.5, 0.0685], ["N", 0.6667, 0.8333, 0.0685], ["N", 0.5, 0.0, 0.0685], ["N", 0.6667, 0.3333, 0.0685], ["N", 0.8333, 0.6667, 0.0685], ["N", 0.8333, 0.1667, 0.0685], ["Ga", 0.0, 0.5, 0.1099], ["Ga", 0.1667, 0.8333, 0.1099], ["Ga", 0.0, 0.0, 0.1099], ["Ga", 0.1667, 0.3333, 0.1099], ["Ga", 0.3333, 0.6667, 0.1099], ["Ga", 0.3333, 0.1667, 0.1099], ["Ga", 0.5, 0.5, 0.1099], ["Ga", 0.6667, 0.8333, 0.1099], ["Ga", 0.5, 0.0, 0.1099], ["Ga", 0.6667, 0.3333, 0.1099], ["Ga", 0.8333, 0.6667, 0.1099], ["Ga", 0.8333, 0.1667, 0.1099], ["N", 0.1667, 0.6667, 0.1235], ["N", 0.3333, 1.0, 0.1235], ["N", 0.1667, 0.1667, 0.1235], ["N", 0.3333, 0.5, 0.1235], ["N", 0.5, 0.8333, 0.1235], ["N", 0.5, 0.3333, 0.1235], ["N", 0.6667, 0.6667, 0.1235], ["N", 0.8333, 1.0, 0.1235], ["N", 0.6667, 0.1667, 0.1235], ["N", 0.8333, 0.5, 0.1235], ["N", 0.0, 0.8333, 0.1235], ["N", 1.0, 0.3333, 0.1235], ["Ga", 0.1667, 0.6667, 0.1649], ["Ga", 0.3333, 1.0, 0.1649], ["Ga", 0.1667, 0.1667, 0.1649], ["Ga", 0.3333, 0.5, 0.1649], ["Ga", 0.5, 0.8333, 0.1649], ["Ga", 0.5, 0.3333, 0.1649], ["Ga", 0.6667, 0.6667, 0.1649], ["Ga", 0.8333, 1.0, 0.1649], ["Ga", 0.6667, 0.1667, 0.1649], ["Ga", 0.8333, 0.5, 0.1649], ["Ga", 0.0, 0.8333, 0.1649], ["Ga", 1.0, 0.3333, 0.1649], ["N", 0.0, 0.5, 0.1785], ["N", 0.1667, 0.8333, 0.1785], ["N", 0.0, 0.0, 0.1785], ["N", 0.1667, 0.3333, 0.1785], ["N", 0.3333, 0.6667, 0.1785], ["N", 0.3333, 0.1667, 0.1785], ["N", 0.5, 0.5, 0.1785], ["N", 0.6667, 0.8333, 0.1785], ["N", 0.5, 0.0, 0.1785], ["N", 0.6667, 0.3333, 0.1785], ["N", 0.8333, 0.6667, 0.1785], ["N", 0.8333, 0.1667, 0.1785], ["Ga", 0.0, 0.5, 0.2199], ["Ga", 0.1667, 0.8333, 0.2199], ["Ga", 0.0, 0.0, 0.2199], ["Ga", 0.1667, 0.3333, 0.2199], ["Ga", 0.3333, 0.6667, 0.2199], ["Ga", 0.3333, 0.1667, 0.2199], ["Ga", 0.5, 0.5, 0.2199], ["Ga", 0.6667, 0.8333, 0.2199], ["Ga", 0.5, 0.0, 0.2199], ["Ga", 0.6667, 0.3333, 0.2199], ["Ga", 0.8333, 0.6667, 0.2199], ["Ga", 0.8333, 0.1667, 0.2199], ["N", 0.1667, 0.6667, 0.2334], ["N", 0.3333, 1.0, 0.2334], ["N", 0.1667, 0.1667, 0.2334], ["N", 0.3333, 0.5, 0.2334], ["N", 0.5, 0.8333, 0.2334], ["N", 0.5, 0.3333, 0.2334], ["N", 0.6667, 0.6667, 0.2334], ["N", 0.8333, 1.0, 0.2334], ["N", 0.6667, 0.1667, 0.2334], ["N", 0.8333, 0.5, 0.2334], ["N", 0.0, 0.8333, 0.2334], ["N", 1.0, 0.3333, 0.2334], ["H", 0.3333, 1.0, 0.255], ["H", 0.1667, 0.1667, 0.255], ["H", 0.3333, 0.5, 0.255], ["H", 0.5, 0.8333, 0.255], ["H", 0.6667, 0.6667, 0.255], ["H", 0.6667, 0.1667, 0.255], ["H", 0.8333, 0.5, 0.255], ["H", 0.0, 0.8333, 0.255], ["H", 1.0, 0.3333, 0.255], ["O", 0.3043, 0.7696, 0.847], ["O", 0.9488, 0.8001, 0.7377], ["Lu", 0.0808, 0.7014, 0.8294], ["Lu", 0.3816, 0.4014, 0.834], ["O", 0.6492, 0.8222, 0.96], ["O", 0.1796, 0.7836, 0.7888], ["O", 0.4806, 0.1397, 0.9083], ["O", 0.0121, 0.6774, 0.9045], ["Zr", 0.6471, 0.6819, 0.6583], ["Lu", 0.6968, 0.6689, 0.938], ["O", 0.876, 0.0523, 0.6898], ["O", 0.0234, 0.5665, 0.7447], ["O", 0.5885, 0.9657, 0.7934], ["O", 0.8694, 0.5826, 0.8009], ["O", 0.0395, 0.5086, 0.8556], ["Zr", 0.0602, 0.0785, 0.8242], ["O", 0.6299, 0.3035, 0.9614], ["O", 0.0466, 0.4731, 0.7968], ["Zr", 0.8141, 0.0248, 0.8843], ["O", 0.39, 0.5582, 0.8613], ["Zr", 0.9886, 0.3197, 0.9341], ["O", 0.3331, 0.344, 0.911], ["Zr", 0.3257, 0.1686, 0.923], ["O", 0.8295, 0.3453, 0.9131], ["O", 0.3317, 0.6726, 0.9594], ["O", 0.1787, 0.3119, 0.6323], ["Zr", 0.0357, 0.1627, 0.66], ["O", 0.3961, 0.6764, 0.7983], ["O", 0.6082, 0.5577, 0.8371], ["O", 0.797, 0.4682, 0.6892], ["O", 0.3223, 0.7921, 0.9073], ["O", 0.9854, 0.3193, 0.6819], ["O", 0.6279, 0.8131, 0.6859], ["Zr", 0.9978, 0.8288, 0.6572], ["O", 0.0924, 0.0064, 0.6831], ["Zr", 0.8568, 0.4346, 0.7727], ["O", 0.4754, 0.5206, 0.6846], ["Zr", 0.9294, 0.6306, 0.7166], ["Zr", 0.8449, 0.3613, 0.6605], ["O", 0.1777, 0.8278, 0.9621], ["Zr", 0.3361, 0.4846, 0.9372], ["O", 0.2181, 0.2713, 0.6863], ["Zr", 0.28, 0.4756, 0.7081], ["O", 0.8619, 0.1638, 0.635], ["O", 0.1522, 0.8254, 0.6334], ["O", 0.9288, 0.1248, 0.8051], ["Lu", 0.5962, 0.4525, 0.7125], ["O", 0.0715, 0.7272, 0.6841], ["Lu", 0.0993, 0.9012, 0.7708], ["O", 0.2508, 0.6167, 0.69], ["O", 0.9576, 0.1589, 0.9114], ["O", 0.6698, 0.3086, 0.6333], ["Lu", 0.2443, 0.6026, 0.8764], ["O", 0.3025, 0.1563, 0.9628], ["O", 0.2053, 0.1099, 0.7938], ["Lu", 0.3433, 0.9558, 0.8756], ["Lu", 0.6034, 0.6563, 0.8757], ["Lu", 0.7813, 0.8433, 0.7195], ["O", 0.1648, 0.4979, 0.9162], ["Zr", 0.9734, 0.3254, 0.8315], ["O", 0.1584, 0.3435, 0.9609], ["Zr", 0.5051, 0.6119, 0.7706], ["O", 0.1864, 0.9926, 0.9042], ["O", 0.7568, 0.4876, 0.7438], ["O", 0.4657, 0.2654, 0.6839], ["O", 0.1462, 0.2939, 0.8353], ["O", 0.6432, 0.849, 0.8546], ["Lu", 0.6896, 0.9927, 0.66], ["Zr", 0.3803, 0.2318, 0.7707], ["Zr", 0.5056, 0.1414, 0.6565], ["O", 0.1134, 0.3333, 0.7329], ["O", 0.6794, 0.747, 0.7909], ["Zr", 0.4987, 0.8412, 0.8269], ["O", 0.3443, 0.9824, 0.6817], ["Zr", 0.1413, 0.6797, 0.9367], ["O", 0.8269, 0.6961, 0.633], ["O", 0.2666, 0.0503, 0.7427], ["O", 0.9694, 0.8755, 0.8078], ["Zr", 0.2786, 0.1162, 0.7028], ["O", 0.3669, 0.1767, 0.6317], ["O", 0.6882, 0.5384, 0.9012], ["O", 0.5194, 0.0005, 0.9602], ["O", 0.9722, 0.9996, 0.8622], ["O", 0.5114, 0.0281, 0.8446], ["O", 0.494, 0.6617, 0.9152], ["O", 0.9776, 0.4913, 0.633], ["O", 0.8348, 0.0285, 0.7457], ["Zr", 0.7724, 0.097, 0.7798], ["O", 0.6206, 0.6407, 0.7355], ["Zr", 0.5842, 0.2221, 0.8292], ["O", 0.5111, 0.9864, 0.6341], ["Zr", 0.0013, 0.8523, 0.8846], ["O", 0.4986, 0.5119, 0.9617], ["O", 0.8529, 0.6875, 0.9624], ["Zr", 0.2596, 0.7668, 0.6639], ["O", 0.5488, 0.2441, 0.7867], ["O", 0.8887, 0.683, 0.856], ["O", 0.791, 0.269, 0.805], ["O", 0.8176, 0.7253, 0.6863], ["O", 0.526, 0.5263, 0.6295], ["Lu", 0.2083, 0.6218, 0.7717], ["Zr", 0.6513, 0.1849, 0.9343], ["O", 0.3203, 0.6929, 0.6332], ["Zr", 0.784, 0.6879, 0.8163], ["O", 0.4003, 0.322, 0.7328], ["Zr", 0.5065, 0.8405, 0.9349], ["O", 0.6766, 0.1655, 0.6785], ["O", 0.0023, 0.9984, 0.6331], ["O", 0.67, 0.8323, 0.631], ["O", 0.8059, 0.8261, 0.9008], ["O", 0.0171, 0.5068, 0.9605], ["O", 0.728, 0.3674, 0.8541], ["O", 0.3476, 0.5908, 0.7437], ["O", 0.4165, 0.4194, 0.7885], ["O", 0.8246, 0.1969, 0.9607], ["Lu", 0.3741, 0.3551, 0.6521], ["O", 0.8137, 0.2534, 0.7495], ["Zr", 0.8272, 0.4962, 0.885], ["Zr", 0.9245, 0.2146, 0.7198], ["O", 0.4203, 0.2353, 0.8418], ["O", 0.847, 0.1765, 0.8579], ["O", 0.6472, 0.0012, 0.9104], ["O", 0.1501, 0.8908, 0.8536]]}, "structure_after_r2scan": {"lattice_angstrom": [[9.567, 5.524, 0.0], [-9.567, 5.524, 0.0], [0.0, 0.0, 47.248]], "sites_fractional": [["Ga", 0.0005, 0.5011, 0.5948], ["Ga", 0.1665, 0.8309, 0.5938], ["Ga", 0.0007, 0.9993, 0.5934], ["Ga", 0.1686, 0.3323, 0.5936], ["Ga", 0.3324, 0.6687, 0.5952], ["Ga", 0.3368, 0.1646, 0.5929], ["Ga", 0.5052, 0.5046, 0.5908], ["Ga", 0.6683, 0.8326, 0.592], ["Ga", 0.503, 0.9954, 0.594], ["Ga", 0.6685, 0.3321, 0.5943], ["Ga", 0.8322, 0.668, 0.5941], ["Ga", 0.839, 0.1669, 0.5951], ["N", 0.1656, 0.6655, 0.5802], ["N", 0.3359, 0.9967, 0.5808], ["N", 0.1694, 0.1649, 0.5801], ["N", 0.3337, 0.502, 0.5807], ["N", 0.5001, 0.8306, 0.5799], ["N", 0.5032, 0.3339, 0.5799], ["N", 0.6706, 0.6693, 0.5784], ["N", 0.8358, 0.0011, 0.58], ["N", 0.6702, 0.1648, 0.581], ["N", 0.8326, 0.5009, 0.5809], ["N", 0.0013, 0.8331, 0.5803], ["N", 0.0024, 0.3342, 0.5809], ["Ga", 0.1664, 0.6662, 0.5392], ["Ga", 0.3337, 0.9992, 0.5392], ["Ga", 0.167, 0.1664, 0.5389], ["Ga", 0.3327, 0.5007, 0.5392], ["Ga", 0.4994, 0.8327, 0.5389], ["Ga", 0.5009, 0.3332, 0.5387], ["Ga", 0.6679, 0.6675, 0.538], ["Ga", 0.8339, 0.0008, 0.5389], ["Ga", 0.6674, 0.1663, 0.5395], ["Ga", 0.8332, 0.5003, 0.5395], ["Ga", 0.0001, 0.8332, 0.5391], ["Ga", 0.0, 0.3335, 0.5394], ["N", 0.0, 0.5, 0.5253], ["N", 0.1667, 0.8333, 0.5253], ["N", 0.0, 0.0, 0.5253], ["N", 0.1667, 0.3333, 0.5253], ["N", 0.3333, 0.6667, 0.5253], ["N", 0.3333, 0.1667, 0.5253], ["N", 0.5, 0.5, 0.5253], ["N", 0.6667, 0.8333, 0.5253], ["N", 0.5, 0.0, 0.5253], ["N", 0.6667, 0.3333, 0.5253], ["N", 0.8333, 0.6667, 0.5253], ["N", 0.8333, 0.1667, 0.5253], ["Ga", 0.0, 0.5, 0.4839], ["Ga", 0.1667, 0.8333, 0.4839], ["Ga", 0.0, 0.0, 0.4839], ["Ga", 0.1667, 0.3333, 0.4839], ["Ga", 0.3333, 0.6667, 0.4839], ["Ga", 0.3333, 0.1667, 0.4839], ["Ga", 0.5, 0.5, 0.4839], ["Ga", 0.6667, 0.8333, 0.4839], ["Ga", 0.5, 0.0, 0.4839], ["Ga", 0.6667, 0.3333, 0.4839], ["Ga", 0.8333, 0.6667, 0.4839], ["Ga", 0.8333, 0.1667, 0.4839], ["N", 0.1667, 0.6667, 0.4703], ["N", 0.3333, 1.0, 0.4703], ["N", 0.1667, 0.1667, 0.4703], ["N", 0.3333, 0.5, 0.4703], ["N", 0.5, 0.8333, 0.4703], ["N", 0.5, 0.3333, 0.4703], ["N", 0.6667, 0.6667, 0.4703], ["N", 0.8333, 1.0, 0.4703], ["N", 0.6667, 0.1667, 0.4703], ["N", 0.8333, 0.5, 0.4703], ["N", 0.0, 0.8333, 0.4703], ["N", 1.0, 0.3333, 0.4703], ["Ga", 0.1667, 0.6667, 0.4289], ["Ga", 0.3333, 1.0, 0.4289], ["Ga", 0.1667, 0.1667, 0.4289], ["Ga", 0.3333, 0.5, 0.4289], ["Ga", 0.5, 0.8333, 0.4289], ["Ga", 0.5, 0.3333, 0.4289], ["Ga", 0.6667, 0.6667, 0.4289], ["Ga", 0.8333, 1.0, 0.4289], ["Ga", 0.6667, 0.1667, 0.4289], ["Ga", 0.8333, 0.5, 0.4289], ["Ga", 0.0, 0.8333, 0.4289], ["Ga", 1.0, 0.3333, 0.4289], ["N", 0.0, 0.5, 0.4154], ["N", 0.1667, 0.8333, 0.4154], ["N", 0.0, 0.0, 0.4154], ["N", 0.1667, 0.3333, 0.4154], ["N", 0.3333, 0.6667, 0.4154], ["N", 0.3333, 0.1667, 0.4154], ["N", 0.5, 0.5, 0.4154], ["N", 0.6667, 0.8333, 0.4154], ["N", 0.5, 0.0, 0.4154], ["N", 0.6667, 0.3333, 0.4154], ["N", 0.8333, 0.6667, 0.4154], ["N", 0.8333, 0.1667, 0.4154], ["Ga", 0.0, 0.5, 0.374], ["Ga", 0.1667, 0.8333, 0.374], ["Ga", 0.0, 0.0, 0.374], ["Ga", 0.1667, 0.3333, 0.374], ["Ga", 0.3333, 0.6667, 0.374], ["Ga", 0.3333, 0.1667, 0.374], ["Ga", 0.5, 0.5, 0.374], ["Ga", 0.6667, 0.8333, 0.374], ["Ga", 0.5, 0.0, 0.374], ["Ga", 0.6667, 0.3333, 0.374], ["Ga", 0.8333, 0.6667, 0.374], ["Ga", 0.8333, 0.1667, 0.374], ["N", 0.1667, 0.6667, 0.3604], ["N", 0.3333, 1.0, 0.3604], ["N", 0.1667, 0.1667, 0.3604], ["N", 0.3333, 0.5, 0.3604], ["N", 0.5, 0.8333, 0.3604], ["N", 0.5, 0.3333, 0.3604], ["N", 0.6667, 0.6667, 0.3604], ["N", 0.8333, 1.0, 0.3604], ["N", 0.6667, 0.1667, 0.3604], ["N", 0.8333, 0.5, 0.3604], ["N", 0.0, 0.8333, 0.3604], ["N", 1.0, 0.3333, 0.3604], ["H", 0.3333, 1.0, 0.3388], ["H", 0.1667, 0.1667, 0.3388], ["H", 0.3333, 0.5, 0.3388], ["H", 0.5, 0.8333, 0.3388], ["H", 0.6667, 0.6667, 0.3388], ["H", 0.6667, 0.1667, 0.3388], ["H", 0.8333, 0.5, 0.3388], ["H", 0.0, 0.8333, 0.3388], ["H", 1.0, 0.3333, 0.3388], ["Ga", 0.9982, 0.5008, 0.9994], ["Ga", 0.1691, 0.8358, 0.0001], ["Ga", 0.9993, 0.9999, 0.0065], ["Ga", 0.163, 0.3342, 0.0002], ["Ga", 0.3305, 0.6676, 0.9994], ["Ga", 0.3324, 0.167, 0.0003], ["Ga", 0.5, 0.5009, 0.0006], ["Ga", 0.6625, 0.8303, 0.9989], ["Ga", 0.5, 0.0009, 0.9995], ["Ga", 0.6615, 0.3319, 0.9992], ["Ga", 0.8355, 0.6674, 0.9998], ["Ga", 0.8292, 0.1706, 0.9994], ["N", 0.165, 0.6666, 0.0138], ["N", 0.335, 0.0019, 0.0136], ["N", 0.1649, 0.1689, 0.0141], ["N", 0.3312, 0.5007, 0.0132], ["N", 0.4982, 0.8331, 0.0133], ["N", 0.4971, 0.3338, 0.0139], ["N", 0.6674, 0.6682, 0.0137], ["N", 0.8306, 0.001, 0.0122], ["N", 0.6639, 0.1665, 0.0139], ["N", 0.8306, 0.4977, 0.013], ["N", 0.0027, 0.8353, 0.0144], ["N", 0.9972, 0.3334, 0.0136], ["Ga", 0.1666, 0.6662, 0.0547], ["Ga", 0.3341, 0.0002, 0.0547], ["Ga", 0.1682, 0.1687, 0.0557], ["Ga", 0.3334, 0.5007, 0.0546], ["Ga", 0.4993, 0.8332, 0.0545], ["Ga", 0.5003, 0.3337, 0.0548], ["Ga", 0.6668, 0.6668, 0.0547], ["Ga", 0.8309, 0.0002, 0.055], ["Ga", 0.6658, 0.1668, 0.0547], ["Ga", 0.8328, 0.499, 0.0544], ["Ga", 0.0005, 0.8318, 0.0557], ["Ga", 0.9996, 0.3338, 0.0547], ["N", 0.0, 0.5, 0.0685], ["N", 0.1667, 0.8333, 0.0685], ["N", 0.0, 0.0, 0.0685], ["N", 0.1667, 0.3333, 0.0685], ["N", 0.3333, 0.6667, 0.0685], ["N", 0.3333, 0.1667, 0.0685], ["N", 0.5, 0.5, 0.0685], ["N", 0.6667, 0.8333, 0.0685], ["N", 0.5, 0.0, 0.0685], ["N", 0.6667, 0.3333, 0.0685], ["N", 0.8333, 0.6667, 0.0685], ["N", 0.8333, 0.1667, 0.0685], ["Ga", 0.0, 0.5, 0.1099], ["Ga", 0.1667, 0.8333, 0.1099], ["Ga", 0.0, 0.0, 0.1099], ["Ga", 0.1667, 0.3333, 0.1099], ["Ga", 0.3333, 0.6667, 0.1099], ["Ga", 0.3333, 0.1667, 0.1099], ["Ga", 0.5, 0.5, 0.1099], ["Ga", 0.6667, 0.8333, 0.1099], ["Ga", 0.5, 0.0, 0.1099], ["Ga", 0.6667, 0.3333, 0.1099], ["Ga", 0.8333, 0.6667, 0.1099], ["Ga", 0.8333, 0.1667, 0.1099], ["N", 0.1667, 0.6667, 0.1235], ["N", 0.3333, 1.0, 0.1235], ["N", 0.1667, 0.1667, 0.1235], ["N", 0.3333, 0.5, 0.1235], ["N", 0.5, 0.8333, 0.1235], ["N", 0.5, 0.3333, 0.1235], ["N", 0.6667, 0.6667, 0.1235], ["N", 0.8333, 1.0, 0.1235], ["N", 0.6667, 0.1667, 0.1235], ["N", 0.8333, 0.5, 0.1235], ["N", 0.0, 0.8333, 0.1235], ["N", 1.0, 0.3333, 0.1235], ["Ga", 0.1667, 0.6667, 0.1649], ["Ga", 0.3333, 1.0, 0.1649], ["Ga", 0.1667, 0.1667, 0.1649], ["Ga", 0.3333, 0.5, 0.1649], ["Ga", 0.5, 0.8333, 0.1649], ["Ga", 0.5, 0.3333, 0.1649], ["Ga", 0.6667, 0.6667, 0.1649], ["Ga", 0.8333, 1.0, 0.1649], ["Ga", 0.6667, 0.1667, 0.1649], ["Ga", 0.8333, 0.5, 0.1649], ["Ga", 0.0, 0.8333, 0.1649], ["Ga", 1.0, 0.3333, 0.1649], ["N", 0.0, 0.5, 0.1785], ["N", 0.1667, 0.8333, 0.1785], ["N", 0.0, 0.0, 0.1785], ["N", 0.1667, 0.3333, 0.1785], ["N", 0.3333, 0.6667, 0.1785], ["N", 0.3333, 0.1667, 0.1785], ["N", 0.5, 0.5, 0.1785], ["N", 0.6667, 0.8333, 0.1785], ["N", 0.5, 0.0, 0.1785], ["N", 0.6667, 0.3333, 0.1785], ["N", 0.8333, 0.6667, 0.1785], ["N", 0.8333, 0.1667, 0.1785], ["Ga", 0.0, 0.5, 0.2199], ["Ga", 0.1667, 0.8333, 0.2199], ["Ga", 0.0, 0.0, 0.2199], ["Ga", 0.1667, 0.3333, 0.2199], ["Ga", 0.3333, 0.6667, 0.2199], ["Ga", 0.3333, 0.1667, 0.2199], ["Ga", 0.5, 0.5, 0.2199], ["Ga", 0.6667, 0.8333, 0.2199], ["Ga", 0.5, 0.0, 0.2199], ["Ga", 0.6667, 0.3333, 0.2199], ["Ga", 0.8333, 0.6667, 0.2199], ["Ga", 0.8333, 0.1667, 0.2199], ["N", 0.1667, 0.6667, 0.2334], ["N", 0.3333, 1.0, 0.2334], ["N", 0.1667, 0.1667, 0.2334], ["N", 0.3333, 0.5, 0.2334], ["N", 0.5, 0.8333, 0.2334], ["N", 0.5, 0.3333, 0.2334], ["N", 0.6667, 0.6667, 0.2334], ["N", 0.8333, 1.0, 0.2334], ["N", 0.6667, 0.1667, 0.2334], ["N", 0.8333, 0.5, 0.2334], ["N", 0.0, 0.8333, 0.2334], ["N", 1.0, 0.3333, 0.2334], ["H", 0.3333, 1.0, 0.255], ["H", 0.1667, 0.1667, 0.255], ["H", 0.3333, 0.5, 0.255], ["H", 0.5, 0.8333, 0.255], ["H", 0.6667, 0.6667, 0.255], ["H", 0.6667, 0.1667, 0.255], ["H", 0.8333, 0.5, 0.255], ["H", 0.0, 0.8333, 0.255], ["H", 1.0, 0.3333, 0.255], ["O", 0.3017, 0.7659, 0.8468], ["O", 0.9422, 0.799, 0.7377], ["Lu", 0.0754, 0.6964, 0.8295], ["Lu", 0.3748, 0.3898, 0.8356], ["O", 0.6472, 0.8191, 0.96], ["O", 0.1721, 0.7824, 0.789], ["O", 0.4785, 0.1352, 0.9086], ["O", 0.009, 0.6736, 0.9048], ["Zr", 0.6432, 0.6793, 0.6584], ["Lu", 0.6961, 0.6679, 0.9378], ["O", 0.873, 0.0488, 0.6892], ["O", 0.0208, 0.5669, 0.7442], ["O", 0.5815, 0.9639, 0.7936], ["O", 0.8636, 0.5823, 0.8007], ["O", 0.035, 0.5051, 0.8561], ["Zr", 0.0471, 0.0763, 0.824], ["O", 0.6285, 0.3, 0.9614], ["O", 0.0433, 0.4757, 0.7971], ["Zr", 0.8107, 0.0197, 0.8844], ["O", 0.386, 0.5525, 0.8614], ["Zr", 0.9863, 0.3177, 0.9341], ["O", 0.3303, 0.3405, 0.9112], ["Zr", 0.3237, 0.1651, 0.923], ["O", 0.8268, 0.3416, 0.9133], ["O", 0.33, 0.6704, 0.9595], ["O", 0.1786, 0.3095, 0.6323], ["Zr", 0.0342, 0.1611, 0.6602], ["O", 0.3904, 0.6765, 0.7976], ["O", 0.6025, 0.545, 0.8381], ["O", 0.7966, 0.4659, 0.689], ["O", 0.3197, 0.789, 0.9074], ["O", 0.9846, 0.3173, 0.6813], ["O", 0.6245, 0.8107, 0.6857], ["Zr", 0.9948, 0.8277, 0.6572], ["O", 0.0922, 0.0052, 0.6827], ["Zr", 0.8551, 0.4368, 0.7724], ["O", 0.473, 0.5184, 0.6847], ["Zr", 0.9245, 0.63, 0.7164], ["Zr", 0.8458, 0.3623, 0.6602], ["O", 0.1761, 0.8266, 0.962], ["Zr", 0.3344, 0.4813, 0.9372], ["O", 0.2165, 0.268, 0.6863], ["Zr", 0.2695, 0.4677, 0.7082], ["O", 0.8605, 0.163, 0.6347], ["O", 0.1491, 0.8245, 0.6333], ["O", 0.9218, 0.126, 0.8036], ["Lu", 0.5901, 0.4505, 0.7132], ["O", 0.0676, 0.7254, 0.684], ["Lu", 0.0897, 0.8979, 0.7713], ["O", 0.2461, 0.6119, 0.6896], ["O", 0.9534, 0.1557, 0.9115], ["O", 0.6707, 0.3083, 0.6334], ["Lu", 0.2412, 0.5991, 0.8763], ["O", 0.2995, 0.1541, 0.9628], ["O", 0.1956, 0.106, 0.7948], ["Lu", 0.3407, 0.9535, 0.8754], ["Lu", 0.5997, 0.6503, 0.8758], ["Lu", 0.7736, 0.8387, 0.7201], ["O", 0.163, 0.495, 0.9163], ["Zr", 0.9676, 0.3245, 0.8313], ["O", 0.1568, 0.3412, 0.9609], ["Zr", 0.4944, 0.6033, 0.7713], ["O", 0.1829, 0.99, 0.9044], ["O", 0.7543, 0.4889, 0.7436], ["O", 0.4637, 0.2626, 0.6843], ["O", 0.1394, 0.2912, 0.8352], ["O", 0.6428, 0.8422, 0.8541], ["Lu", 0.6885, 0.9906, 0.6598], ["Zr", 0.3707, 0.226, 0.7716], ["Zr", 0.5067, 0.1412, 0.6571], ["O", 0.1008, 0.3229, 0.7322], ["O", 0.6663, 0.7371, 0.7924], ["Zr", 0.4965, 0.8372, 0.8269], ["O", 0.3428, 0.9799, 0.6816], ["Zr", 0.1396, 0.6783, 0.9366], ["O", 0.8246, 0.6946, 0.6329], ["O", 0.257, 0.0467, 0.7432], ["O", 0.9584, 0.8729, 0.808], ["Zr", 0.2753, 0.1125, 0.7031], ["O", 0.3699, 0.1768, 0.6315], ["O", 0.6851, 0.5336, 0.9016], ["O", 0.5181, 0.997, 0.9603], ["O", 0.9698, 0.9965, 0.8626], ["O", 0.5117, 0.0234, 0.8454], ["O", 0.4908, 0.6583, 0.9151], ["O", 0.9805, 0.4938, 0.6331], ["O", 0.8189, 0.0248, 0.7448], ["Zr", 0.7629, 0.0979, 0.7792], ["O", 0.6129, 0.6375, 0.7364], ["Zr", 0.5809, 0.2169, 0.8301], ["O", 0.5137, 0.9896, 0.6338], ["Zr", 0.9988, 0.8493, 0.8847], ["O", 0.4977, 0.5101, 0.9616], ["O", 0.8521, 0.6871, 0.9625], ["Zr", 0.255, 0.7633, 0.664], ["O", 0.5364, 0.235, 0.7879], ["O", 0.8838, 0.6786, 0.8564], ["O", 0.7865, 0.2706, 0.8046], ["O", 0.8136, 0.7228, 0.6865], ["O", 0.5232, 0.5242, 0.6295], ["Lu", 0.2035, 0.6226, 0.7716], ["Zr", 0.6491, 0.1809, 0.9342], ["O", 0.3203, 0.6952, 0.633], ["Zr", 0.7762, 0.6833, 0.8172], ["O", 0.3968, 0.3191, 0.7336], ["Zr", 0.5036, 0.837, 0.9348], ["O", 0.678, 0.1648, 0.6789], ["O", 0.9995, 0.997, 0.6329], ["O", 0.6677, 0.8301, 0.6308], ["O", 0.8024, 0.8227, 0.9011], ["O", 0.0157, 0.5054, 0.9605], ["O", 0.7294, 0.3622, 0.8545], ["O", 0.3365, 0.579, 0.744], ["O", 0.4074, 0.4122, 0.79], ["O", 0.8236, 0.1936, 0.9607], ["Lu", 0.373, 0.3521, 0.6522], ["O", 0.8067, 0.2551, 0.749], ["Zr", 0.8248, 0.4932, 0.8853], ["Zr", 0.9118, 0.2101, 0.7189], ["O", 0.4171, 0.2253, 0.8445], ["O", 0.8448, 0.1686, 0.8571], ["O", 0.644, 0.9973, 0.9105], ["O", 0.1456, 0.8837, 0.8541]]}, "definitions": "The barrier for holes is the channel's valence edge less the insulator's, and that for electrons is the insulator's conduction edge less the channel's. By our own rule, the glass's valence edge passes over one filled level for every 20 anions, which in oxides usually puts it 0.2 to 0.7 eV under the highest, and with nitrogen can put it further. Its conduction edge passes over up to as many empty levels that are spread over fewer than ten atoms.", "run_times": ["r²SCAN and HSE06 on the channel's crystal (4 atoms): 11 s on 16 vCPUs (Intel Xeon).", "melt, quench and vibrations of the glass with PET-MAD, 6 runs (97 atoms): 1,936 to 2,027 s each on 4 vCPUs (AMD EPYC).", "r²SCAN relaxation of the glass in the DFT code, 6 runs (97 atoms): 131 to 505 s each on 16 vCPUs (AMD EPYC, Intel Xeon).", "levels of the glass in the DFT code, once with HSE06 and twice with dielectric-dependent PBE0, 6 runs (97 atoms): 249 to 552 s each on 16 vCPUs (AMD EPYC, Intel Xeon).", "melt and quench of the insulator on the channel with PET-MAD, 10 runs (291 atoms): 719 to 1,577 s each on 16 vCPUs (AMD EPYC, Intel Xeon).", "r²SCAN relaxation of the stack in the DFT code, 10 runs (381 atoms): 461 to 874 s each on 16 vCPUs (AMD EPYC, Intel Xeon)."]}